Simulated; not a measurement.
{"formula": "YAu8In2", "space_group": "C2/m", "property": "electric field gradients and quadrupole couplings", "method": {"name": "r²SCAN", "program": "dft", "known_error": "These runs use's own PAW data, which differ from the ground state's."}, "notes": ["The gradients are for atoms at rest. Vzz is the tensor's principal value of largest size. A coupling is the size of eQVzz/h, for the isotope's tabulated quadrupole moment Q (Stone, IAEA, INDC(NDS)-0833, 2021). A site's number counts its element's sites in the structure's order.", "Spin–orbit coupling is left out, which can move the gradients at and beside Au and In. In our tests it moved some heavy elements' by next to nothing, and Bi's in Bi₂Se₃ by over half."], "caution": "Some of these results are doubtful; see the notes after them.", "structure": {"cell": {"a": 13.606, "b": 4.721, "c": 8.068, "beta": 123.94}, "sites": [["Y", "2a", 0, 0, 0], ["Au", "4i", 0.0754, 0, 0.7174], ["Au", "4i", 0.1813, 0, 0.4708], ["Au", "4i", 0.3288, 0, 0.9324], ["Au", "4i", 0.4503, 0, 0.7137], ["In", "4i", 0.3105, 0, 0.2794]], "relaxed_in": "r²SCAN", "starting_structure": "a calculated one from the Alexandria database"}, "values": {"sites": {"Y": {"Vzz_1e21_V_per_m2": 6.55, "asymmetry": 0.38}, "Au1": {"Vzz_1e21_V_per_m2": 16.0, "asymmetry": 0.97, "Vzz_axis": "at 77° to its shortest bond (to In)", "isotope": "197Au", "quadrupole_coupling_size_MHz": 211, "highest_NQR_line_MHz": 121}, "Au2": {"Vzz_1e21_V_per_m2": 16.9, "asymmetry": 0.11, "Vzz_axis": "at 77° to its shortest bond (to Au)", "isotope": "197Au", "quadrupole_coupling_size_MHz": 223, "highest_NQR_line_MHz": 112}, "Au3": {"Vzz_1e21_V_per_m2": -21.2, "asymmetry": 0.24, "Vzz_axis": "towards a neighbouring Au", "isotope": "197Au", "quadrupole_coupling_size_MHz": 280, "highest_NQR_line_MHz": 141}, "Au4": {"Vzz_1e21_V_per_m2": 19.2, "asymmetry": 0.19, "Vzz_axis": "at 77° to its shortest bond (to Au)", "isotope": "197Au", "quadrupole_coupling_size_MHz": 254, "highest_NQR_line_MHz": 128}, "In": {"Vzz_1e21_V_per_m2": 7.11, "asymmetry": 0.89, "isotope": "115In", "quadrupole_coupling_size_MHz": 133, "highest_NQR_line_MHz": 20.6}}}, "ground_state": {"method": "r²SCAN", "program": "dft", "energy_above_hull_meV_per_atom": 39, "magnetic_order": "none"}, "notes_on_the_results": {"notes": ["By Löwdin's projections in the DFT code, Au2's d orbitals hold 9.72 electrons, and dxy + dx²−y² − (dxz + dyz)/2 − dz² is +0.01, with z along the axis of Vzz; Au3's d orbitals hold 9.69 electrons, and dxy + dx²−y² − (dxz + dyz)/2 − dz² is +0.01, with z along the axis of Vzz; Au4's d orbitals hold 9.69 electrons, and dxy + dx²−y² − (dxz + dyz)/2 − dz² is −0.01, with z along the axis of Vzz. These counts move charge from anions to cations, so they compare only between sites with like neighbours, and to about 0.03 electron. A positive imbalance makes Vzz more positive, but uneven p orbitals, which aren't counted, often outweigh it.", "The gradient at Au1, Au2, Au3 and Au4 is less sure than the known error says. Those of linear gold(I) were 11 to 38% too small, and those of square-planar gold(III) up to 1.9 mm/s off, most of all where the measured one is near zero.", "At Y and In, a coarser mesh of k-points may change the gradient by up to a quarter, or by 0.04 × 10²¹ V/m² where it is small.", "Where the asymmetry is near 1, Vzz's sign and axis say little."]}, "run_times": {"this_property": ["r²SCAN single point with electric field gradients (11 atoms, 864 k-points): 39 s on 16 vCPUs (Intel Xeon).", "r²SCAN single point with electric field gradients on a coarser k-mesh as a check (11 atoms, 432 k-points): 2.4 min on 4 vCPUs (Intel Xeon).", "r²SCAN single point (11 atoms, 432 k-points): 30 s on 16 vCPUs (Intel Xeon).", "Together these used 28 vCPU-minutes."]}}